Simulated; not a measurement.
{"formula": "ZrMnRh2", "space_group": "Fm-3m", "property": "magnetic ground state among collinear orders", "method": {"name": "r²SCAN", "program": "dft", "known_error": "On metals of V to Ni other than oxides and halides in our tests, it told rightly whether a magnet has a net moment or is an antiferromagnet in 82 of 96, made strong magnets' net moments 14% too large on average, and gave moments to 13 of 22 that have no magnetic order. Its competing phases and elements may have used any of our builds. Put on one zero, their energies agreed within 0.13 meV per atom in nine of ten, but about one magnetic run in fifty ended in another state."}, "notes": ["The moments are spins alone, and a site's is that within a sphere whose radius is about 0.4 of its atom's shortest bond.", "The polarisation is averaged over about 0.1 eV.", "Moments that are too large can reverse the polarisation's sign, as they do in iron.", "In our tests r²SCAN made most magnetic metals' net moments too large, a few by over half. A weak moment can be several times too large, and even a large one may not be real."], "caution": "Some of these results are doubtful; see the notes after them.", "structure": {"cell": {"a": 6.335}, "sites": [["Zr", "4a", 0, 0, 0], ["Mn", "4b", 0.5, 0.5, 0.5], ["Rh", "8c", 0.25, 0.25, 0.25]], "relaxed_in": "r²SCAN", "starting_structure": "a calculated one from the Open Quantum Materials Database"}, "values": {"magnetic_order": "ferromagnetic", "kind_of_order_is_decided_in_this_method": true, "net_moment_μB_per_formula_unit": 4.89, "magnetisation_T": 0.9, "site_moments_μB": {"Zr": -0.03, "Mn": 4.12, "Rh": 0.4}, "spin_polarisation_at_fermi_level_percent": 10, "list_of_orders": [{"order": "parallel spins", "energy_meV_per_magnetic_atom": 0}, {"order": "spins opposed in 1/4 of the Mn–Mn pairs at 4.48 Å and half at 6.33 Å", "energy_meV_per_magnetic_atom": 35}, {"order": "spins opposed in half of the Mn–Mn pairs at 4.48 Å and all at 6.33 Å", "energy_meV_per_magnetic_atom": 73}, {"order": "spins opposed in 2/3 of the Mn–Mn pairs at 4.48 Å and none at 6.33 Å", "energy_meV_per_magnetic_atom": 77}]}, "ground_state": {"method": "r²SCAN", "program": "dft", "energy_above_hull_meV_per_atom": 0}, "notes_on_the_results": {"notes": ["By their coarse meshes of k-points, the list's energies can be several meV off.", "This is the lowest state found from six collinear starts. The list's distances and energies, per Mn, are from rougher runs with fewer k-points, on the structure relaxed from parallel spins. With the two compared states relaxed and with the full k-points, the best other state of short period (spins opposed in half of the pairs at 4.48 Å and all at 6.33 Å) lies 70 meV per Mn higher. An order that turns over less often, as with two layers up and two down, or unevenly, as with one spin in four, lies closer to parallel spins, at +32 meV per Mn with the full k-points, but isn't counted as the best other state. The list leaves out further states, from +80 up."]}}